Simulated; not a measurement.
{"formula": "PbVF6", "space_group": "P-1", "property": "band gap", "method": {"name": "HSE06, without phonons or spin–orbit coupling, but for the values that name the coupling", "program": "dft", "known_error": "In our tests on 44 magnetic insulators of 3d metals, HSE06 missed the measured gap, mostly an edge of absorption, by 0.7 eV on average, and was usually too wide."}, "notes": ["The least direct gap is taken within one spin.", "HSE06's band edges were sought on its k-mesh, at points where the ground state's bands lie at or near their edges, and where its own levels pointed to a narrower gap. So a place that symmetry doesn't fix is usually taken from those bands, and is only rough.", "Excitations within a partly filled d shell can absorb light far below this gap.", "That is with the moments along c, and is only an estimate, since a magnet's band edges may be other states in the two methods.", "Coordinates of k are in the reciprocal axes of the conventional cell.", "The remaining notes are on the crystal's structure and ground state.", "r²SCAN+U can choose the wrong magnetic order, or give one to a crystal that really has none.", "A U can give moments to a compound with one d electron that really has none, as it does the metal SrVO₃, and VO₂, whose ions really pair.", "With a U, an order of the d orbitals can distort a crystal far more than it really does."], "caution": "The crystal's structure or ground state is in some doubt; see the notes after the results.", "values": {"band_gap_eV": 2.96, "gap_type": "indirect", "valence_top_at": "zone-boundary point k = (0.5, 0, 0)", "conduction_bottom_at": "zone-boundary point k = (0.5, −0.5, 0)", "least_direct_gap_eV": 3.11, "least_direct_gap_at": "near k = (0.5, −0.06, 0.05)", "band_gap_with_spin_orbit_eV": 2.94, "sizes_of_the_largest_moments_within_atomic_spheres_μB": {"V": 0.78}}, "structure": {"cell": {"a": 4.86, "b": 5.485, "c": 5.556, "alpha": 94.6, "beta": 109.86, "gamma": 116.07}, "sites": [["Pb", "1a", 0, 0, 0], ["V", "1g", 0, 0.5, 0.5], ["F", "2i", 0.1331, 0.2832, 0.6901], ["F", "2i", 0.2025, 0.4756, 0.281], ["F", "2i", 0.3886, 0.8312, 0.7394]], "relaxed_in": "r²SCAN+U (U = 1 eV on V)", "starting_structure": "a calculated one, made by putting other elements into a structure from the Materials Project or the Crystallography Open Database and relaxing it with the learned potential PET-OMat"}, "ground_state": {"method": "r²SCAN+U", "program": "dft", "energy_above_hull_meV_per_atom": 2, "band_gap_eV": 1.22, "band_gap_with_spin_orbit_eV": 1.2, "magnetic_order": "ferromagnetic", "kind_of_order_is_decided_in_this_method": false}, "notes_on_the_results": {"notes": ["Both edges belong to the majority spin.", "The gap with spin–orbit coupling is HSE06's, less the 0.02 eV that the coupling takes from the gap in r²SCAN+U on this structure.", "The remaining notes are on the crystal's structure and ground state.", "The crystal's relaxation moved far from the starting structure.", "The crystal's relaxation began in space group R-3 with 8 atoms in the primitive cell, and didn't keep that symmetry.", "The magnetic order is undecided, since the lowest states are too close to rank with confidence.", "The gap depends on the order: in r²SCAN+U and on the same k-points, another state, with opposed spins and no net moment, has a gap that is 0.22 eV wider."]}, "run_times": {"this_property": ["HSE06 single point with band energies (8 atoms, 72 k-points, bands at 6 k-points, spin-polarised): 31 s on 16 vCPUs (AMD EPYC)."]}}